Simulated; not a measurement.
{"formula": "Cs2CuSbBr6", "space_group": "Fm-3m", "property": "orbital make-up of the electronic states", "method": {"name": "r²SCAN+rVV10, with Löwdin's projections of the states", "program": "our DFT code", "known_error": "In our tests on 61 crystals, our DFT code and VASP agreed within 0.05 eV on a centre and 1 point on a share nine times in ten, but another choice of orbitals often changes a share by 10 to 60% of itself, and typically moves a centre by 0.1 eV, or by 0.3 for an early metal's d and 0.7 for a metal's p."}, "notes": ["Our DFT code projects the states on free atoms' orbitals, made orthogonal by Löwdin's method, and our own script averages over energy, so counts and shares are approximate.", "A shell's centre is the mean energy of the middle 80% of its filled states, over all its element's atoms, and its marks are the means around their 10% and 90% points. Its count includes its share of the bonds, so a formally empty shell has one too.", "Energies are from the valence-band top, and states are counted down to −12 eV, or −17 for Cs 5p, Sb 5s, Sb 5p and Br 4p. A shell may have gaps between its marks, so its centre is a mean and needn't be a level. Weight in a distant band can pull a mark far out, and the centre too.", "The shares of the highest filled and the lowest empty state are means over any states that are degenerate with them. Those within 0.3 eV can differ, since a flatter band nearby can outweigh that state.", "The rest of the states lies in shells that aren't named, such as most elements' outer s, or in no orbital, as between the atoms. Most metals' empty p shells aren't projected on, so their neighbours' counts and shares take in part of that weight.", "The empty d shell of Cs isn't projected on, so the other atoms' shares take in part of that weight.", "These states are calculated without spin–orbit coupling, which would split Br 4p, Cs 5p and Sb 5p.", "The remaining notes are on the crystal's structure and ground state.", "r²SCAN binds monovalent Cu in halides too weakly against divalent Cu and the metal, by 0.3 to 0.5 eV for each Cu atom in our tests against measurement. So it makes the real CuCl, CuBr and CuI unstable, and halides with less Cu too stable.", "r²SCAN+rVV10 puts Cu's and Ag's filled d levels too high, so such a compound's gap is typically 1 to 2 eV too narrow, and can close."], "values": {"filled_shells": {"Cs 5p": {"electrons_per_atom": 6.0, "centre_eV": -8.45, "lower_mark_eV": -8.5, "upper_mark_eV": -8.4}, "Cu 3d": {"electrons_per_atom": 9.8, "centre_eV": -1.55, "lower_mark_eV": -3.3, "upper_mark_eV": -0.9}, "Sb 5s": {"electrons_per_atom": 1.9, "centre_eV": -8.86, "lower_mark_eV": -12.5, "upper_mark_eV": -2.0}, "Sb 5p": {"electrons_per_atom": 2.2, "centre_eV": null, "lower_mark_eV": null, "upper_mark_eV": -1.6}, "Br 4p": {"electrons_per_atom": 5.5, "centre_eV": -3.3, "lower_mark_eV": -5.3, "upper_mark_eV": -2.1}}, "shares_within_0.3_eV_of_the_valence_band_top_percent": {"Cu 3d": 44, "Br 4p": 43, "Sb 5s": 9, "Sb 5p": 2, "the rest": 2}, "shares_within_0.3_eV_of_the_conduction_band_bottom_percent": {"Sb 5p": 55, "Br 4p": 10, "Cu 3d": 1, "the rest": 33}, "shares_of_the_highest_filled_state_percent": {"Br 4p": 46, "Cu 3d": 43, "Sb 5s": 9, "the rest": 2}, "shares_of_the_lowest_empty_state_percent": {"Sb 5p": 57, "Br 4p": 6, "Cu 3d": 1, "the rest": 37}}, "structure": {"cell": {"a": 10.853}, "sites": [["Cs", "8c", 0.25, 0.25, 0.25], ["Cu", "4a", 0, 0, 0], ["Sb", "4b", 0.5, 0.5, 0.5], ["Br", "24e", 0.2413, 0, 0]], "relaxed_in": "r²SCAN+rVV10", "starting_structure": "a calculated one from the Alexandria database"}, "ground_state": {"method": "r²SCAN+rVV10", "program": "our DFT code", "energy_above_hull_meV_per_atom": 18, "magnetic_order": "none"}, "notes_on_the_results": {"notes": ["Part of Sb 5p lies far down, among the s bands, which pull its lower mark down to −13.6 eV, and can pull its centre too, which comes out at −5.60 eV, so neither is given as a value.", "The highest energy at which Cs 5p holds most of the states is −8.34 eV, and the next band begins 2.05 eV above that."]}, "run_times": {"this_property": ["Our DFT code, r²SCAN+rVV10 single point with density of states (10 atoms, 5×5×5 k-mesh, 9×9×9 k-mesh for the density of states): 19 s on 16 vCPUs (Intel Xeon)."]}}